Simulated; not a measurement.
{"formula": "Ni6Ge2B", "space_group": "P-62m", "property": "Bader charges", "method": {"name": "r²SCAN, with Bader's analysis of the density", "program": "our DFT code", "known_error": "In our tests on over 100 crystals, our DFT code's and VASP's mean charges of an element differed by 0.01 e in the median, and by about 0.3 e at most, in perchlorates, where our DFT code's match a calculation with all the electrons."}, "notes": ["A Bader charge is not an oxidation state: in a salt it's usually smaller, and in an alloy it also counts how the atoms share the space.", "Our own script averages the atoms' charges, and gives any maximum of the density on a bond between two like atoms of a non-metal or metalloid to those atoms.", "Electrons between the atoms, as in an electride, count as an atom's unless the density has a maximum there."], "values": {"mean_charges_e": {"Ni": 0.01, "Ge": 0.08, "B": -0.24}, "mean_basin_volumes_Å3": {"Ni": 10.5, "Ge": 12.7, "B": 7.3}}, "structure": {"cell": {"a": 6.13, "c": 2.942}, "sites": [["Ni", "3f", 0.2374, 0, 0], ["Ni", "3g", 0.6188, 0, 0.5], ["Ge", "2c", "1/3", "2/3", 0], ["B", "1b", 0, 0, 0.5]], "relaxed_in": "r²SCAN", "starting_structure": "a calculated one from the Materials Project"}, "ground_state": {"method": "r²SCAN", "program": "our DFT code", "energy_above_hull_meV_per_atom": 0, "magnetic_order": "none"}, "run_times": {"this_property": ["Our DFT code, r²SCAN single point with Bader charges (9 atoms, 1,088 k-points): 49 s on 4 vCPUs (AMD EPYC)."]}}